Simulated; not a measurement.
{"material": "amorphous SiO₂/largely crystalline HfO₂ with an oxide layer of 50% W and 50% Zr, at 10.9×10¹⁴ cations/cm²", "family": "thinner and thicker dipole layers between amorphous silica and largely crystalline hafnia", "design": {"dopant": "Zr", "codopant": "W", "share": 50, "cations": 12}, "added_cations_1e14_per_cm2": {"W": 5.44, "Zr": 5.44}, "method": "Learned potentials made this structure. NEP89 quenched the two films, and PET-MAD relaxed them, and then, with every mass set to 25 u, melted the middle of the stack at 5000 K, held it at 3200 K for 4.5 ps, cooled it to 1400 K in 9 ps and then to 100 K, and relaxed it. r²SCAN at 500 eV (PAW, Γ point, dipole correction) then relaxed it for up to 12 steps, towards 0.12 eV/Å. Atoms tagged 0 stayed where the potentials put them, and those tagged 2 moved as one body. The undoped stacks' and crystalline oxides' values were calculated beforehand in the DFT code, with the same PAW files. A threshold shift is the vacuum step of a blank, which is the same stack with a layer of HfO₂, less this stack's. The blank's layer has as many cations as this one. What HSE06 adds to the blank is taken from a blank with eight. No cell was tested for whether bonds still join the silica to the hafnia.", "check_against_measurements": "At this dose the method failed its check. With La, Al and Y, mean shifts from the blank were 0.37 V off, where predicting no shift gives 0.29, though the three came out in the measured order. From the stack with no layer, which wasn't the check's zero, they were 0.20 V off. The measured values were interpolated or scaled from other doses, and the other elements and quantities are unchecked at this one. No measured shift was compared for W. No measured shift was compared for Zr.", "limits": "There is no silicon channel, gate metal or fixed charge, and the layer was put at the interface by hand. The potentials have no explicit long-range electrostatics. PET-MAD's energies favour large dipoles more than r²SCAN's do, so it probably exaggerates differences between layers. The slab's free faces can set its gap. The melt's height is fixed by an assumed volume for each oxide, which the added thickness mostly repeats.", "note": "This is one small glass. Its step scatters from glass to glass by 0.6 to 1.2 V, depending on the layer, so only the mean of many is a prediction. A state's shares are as the DFT code divides it among the atoms, and another division would give other shares.", "zero_of_the_shifts": "The blank only adds HfO₂ to HfO₂, which should shift nothing, yet its vacuum step lies 0.41 ± 0.05 V from that of the stack with no layer, for an unknown cause. So the zero of these shifts is unsure by about that much, and those from the blank were mostly more negative than the measured ones. This layer's mean shift is negative from the blank and positive from the stack with no layer, so the calculation doesn't show which way it moves a threshold.", "threshold_shift_of_all_cells_V": {"mean": -0.16, "standard_error": 0.068, "cells": 128, "mean_from_the_stack_with_no_layer": 0.25}, "r2SCAN": {"vacuum_step_hafnia_less_silica_eV": -1.658, "slab_gap_eV": 3.092, "highest_filled_state_shares": {"O": 0.95, "Si": 0.0, "Hf": 0.01, "Zr": 0.02, "W": 0.01}, "lowest_empty_state_shares": {"O": 0.39, "Si": 0.0, "Hf": 0.01, "Zr": 0.03, "W": 0.56}, "threshold_shift_V": -0.258, "largest_force_left_eV_per_angstrom": 0.132, "dopants": {"W": {"effective_coordination_number": 4.56, "oxygen_bond_angstrom": 1.833, "share_of_its_oxygens_on_Si": 0.07, "share_of_its_oxygens_on_Hf": 0.22}, "Zr": {"effective_coordination_number": 6.39, "oxygen_bond_angstrom": 2.136, "share_of_its_oxygens_on_Si": 0.15, "share_of_its_oxygens_on_Hf": 0.38}}, "Si_O_Si_bridges": 45, "oxygens_on_one_Si": 6, "O_O_bonds": 0}, "structure_from_the_learned_potentials": {"cell_angstrom": [10.5, 10.5, 32.0], "elements": "O Si Si Si O O O Si O O O Si Si O Si O Si Si Si O Si O O Si O O O Si Si O O O O O Si O O Si O O Si O O O O Si O O Si O O O O Si O Si O O O Si Si O O Si O O O O O O O O O O O O O O O Hf O O O Hf O O O Hf O O Hf O Hf O O O O Hf O O O Hf O O Hf O O Hf Hf Hf O O O Hf O Hf O O O O O Hf Hf Hf Hf O O O Hf Hf O O Hf O O O Hf Hf Hf O Hf O O O O Zr O O O O O O O O W O Zr O W O O Zr O W Zr O O O O O O O O W Zr O Zr O O W O O O O O W", "tags": "001111000001101110010001101001100011101001111100110101001111100011011110122121111112121212212111211222211221211221212212121221111222122211212221111111111111111111111111111111111111111111", "positions_angstrom": [[3.377, 3.662, 6.099], [4.443, 4.417, 7.083], [6.773, 6.093, 9.281], [3.541, 2.541, 12.577], [7.743, 6.868, 13.086], [1.772, 7.75, 12.377], [4.053, 10.207, 8.548], [3.452, 9.07, 7.545], [10.32, 10.194, 5.912], [0.429, 7.787, 7.196], [9.6, 4.135, 7.41], [4.066, 10.236, 12.054], [5.217, 0.314, 9.509], [0.727, 4.237, 5.455], [7.886, 2.473, 12.397], [5.195, 1.943, 9.678], [0.602, 8.412, 11.475], [1.226, 7.245, 8.544], [0.24, 4.218, 8.529], [0.029, 2.061, 17.513], [5.361, 7.169, 7.027], [0.87, 9.965, 8.367], [9.397, 2.346, 5.422], [8.093, 7.632, 11.682], [0.782, 1.405, 10.124], [4.699, 8.564, 6.64], [7.847, 3.836, 11.45], [9.644, 3.925, 5.823], [10.428, 0.563, 9.042], [2.753, 10.445, 11.134], [9.194, 10.398, 9.822], [4.219, 6.012, 6.96], [7.773, 5.666, 8.055], [6.551, 6.678, 6.035], [1.415, 0.791, 11.476], [3.795, 7.01, 17.015], [10.192, 4.023, 10.096], [0.819, 9.331, 6.867], [7.04, 2.712, 13.757], [2.749, 7.837, 8.382], [1.814, 3.294, 6.302], [7.666, 6.695, 10.454], [0.478, 10.012, 11.932], [10.476, 4.461, 20.571], [8.625, 5.56, 15.287], [2.717, 8.041, 13.651], [6.019, 4.172, 6.69], [0.948, 5.666, 8.64], [7.733, 10.418, 10.517], [6.777, 10.496, 9.187], [9.992, 1.498, 7.789], [9.68, 7.767, 11.765], [1.41, 1.772, 5.891], [4.893, 3.542, 9.933], [2.364, 9.515, 6.416], [7.235, 5.285, 6.545], [5.142, 9.968, 10.91], [1.976, 2.051, 12.373], [0.813, 7.94, 9.95], [9.484, 4.014, 11.591], [9.076, 6.224, 13.814], [4.112, 3.984, 8.607], [5.928, 7.349, 8.555], [10.37, 1.303, 6.208], [5.967, 4.802, 9.903], [9.569, 2.564, 12.426], [1.483, 3.366, 7.9], [7.491, 1.155, 11.545], [4.426, 1.167, 12.728], [9.772, 5.186, 12.72], [4.047, 3.499, 11.337], [8.346, 4.826, 5.429], [10.393, 1.567, 20.855], [3.456, 5.356, 24.761], [10.454, 0.105, 24.758], [8.702, 1.462, 22.878], [6.954, 7.883, 24.571], [5.394, 3.985, 22.616], [8.822, 2.949, 19.23], [3.456, 8.334, 22.532], [5.223, 6.756, 22.813], [3.376, 1.848, 20.881], [0.025, 6.984, 20.853], [10.455, 3.882, 26.146], [1.687, 1.515, 22.869], [8.704, 2.588, 26.518], [8.803, 4.069, 22.542], [1.705, 1.218, 25.04], [10.229, 4.794, 17.674], [5.204, 7.84, 26.526], [3.456, 3.88, 26.143], [2.63, 4.686, 16.07], [5.207, 1.217, 25.04], [8.68, 9.301, 22.474], [1.669, 6.784, 22.9], [3.49, 4.677, 21.31], [3.454, 2.629, 24.557], [8.693, 0.121, 20.956], [5.226, 1.52, 22.826], [1.709, 5.028, 26.577], [3.455, 0.102, 24.755], [8.705, 6.474, 25.058], [1.704, 2.588, 26.511], [4.987, 3.699, 19.512], [1.75, 5.598, 21.203], [8.705, 10.285, 26.574], [10.456, 5.358, 24.765], [6.836, 8.212, 22.517], [10.454, 9.137, 26.153], [1.701, 0.363, 21.112], [3.329, 7.158, 20.909], [5.205, 2.587, 26.512], [10.448, 2.633, 24.559], [8.72, 5.651, 21.128], [5.206, 5.027, 26.576], [10.489, 8.232, 22.485], [10.446, 7.884, 24.572], [8.702, 7.842, 26.533], [8.78, 6.422, 19.084], [6.954, 2.631, 24.558], [7.017, 6.954, 20.926], [8.704, 1.221, 25.043], [7.085, 2.899, 22.418], [5.207, 6.469, 25.054], [6.956, 3.88, 26.146], [5.206, 9.35, 22.807], [3.444, 9.831, 21.107], [10.029, 7.414, 14.308], [5.147, 0.375, 21.133], [3.455, 9.136, 26.15], [6.957, 5.356, 24.763], [1.706, 10.283, 26.571], [10.432, 2.824, 22.45], [5.204, 10.283, 26.572], [1.702, 7.841, 26.525], [8.707, 5.029, 26.578], [5.342, 5.391, 21.003], [3.492, 3.043, 22.496], [6.955, 9.135, 26.152], [1.56, 4.033, 22.576], [1.705, 6.47, 25.054], [6.956, 0.103, 24.758], [3.453, 7.881, 24.569], [8.751, 6.756, 22.865], [6.361, 9.428, 17.426], [6.682, 2.816, 18.858], [1.9, 8.291, 18.889], [4.614, 8.726, 19.124], [5.244, 6.38, 19.198], [5.324, 2.723, 17.124], [0.313, 9.65, 17.614], [3.886, 3.24, 13.989], [1.641, 9.358, 22.7], [7.525, 4.45, 17.608], [7.228, 0.073, 16.429], [8.619, 9.787, 15.611], [6.538, 8.078, 19.084], [1.948, 8.45, 14.988], [8.446, 5.895, 17.14], [7.127, 4.358, 20.706], [2.015, 0.606, 18.99], [5.495, 2.789, 15.104], [0.07, 9.559, 20.726], [3.844, 5.802, 15.653], [3.672, 2.26, 18.692], [9.918, 7.358, 17.045], [0.852, 0.29, 15.511], [2.381, 5.778, 19.164], [3.875, 9.092, 13.173], [3.515, 6.64, 14.043], [7.529, 9.109, 11.448], [5.235, 1.089, 19.185], [5.388, 4.934, 15.504], [1.244, 0.788, 17.203], [10.19, 8.136, 18.998], [8.528, 9.221, 19.261], [0.05, 8.788, 15.633], [1.77, 3.232, 19.064], [2.833, 1.596, 16.841], [3.378, 7.304, 18.914], [7.725, 1.39, 17.497], [6.039, 0.728, 15.277], [6.697, 9.541, 20.811], [7.122, 1.628, 20.794], [7.138, 7.078, 17.213], [10.48, 3.512, 18.847]]}, "structure_after_r2SCAN": {"cell_angstrom": [10.5, 10.5, 32.0], "elements": "O Si Si Si O O O Si O O O Si Si O Si O Si Si Si O Si O O Si O O O Si Si O O O O O Si O O Si O O Si O O O O Si O O Si O O O O Si O Si O O O Si Si O O Si O O O O O O O O O O O O O O O Hf O O O Hf O O O Hf O O Hf O Hf O O O O Hf O O O Hf O O Hf O O Hf Hf Hf O O O Hf O Hf O O O O O Hf Hf Hf Hf O O O Hf Hf O O Hf O O O Hf Hf Hf O Hf O O O O Zr O O O O O O O O W O Zr O W O O Zr O W Zr O O O O O O O O W Zr O Zr O O W O O O O O W", "tags": "001111000001101110010001101001100011101001111100110101001111100011011110122121111112121212212111211222211221211221212212121221111222122211212221111111111111111111111111111111111111111111", "positions_angstrom": [[3.377, 3.662, 6.099], [4.443, 4.417, 7.083], [6.778, 6.093, 9.273], [3.495, 2.582, 12.536], [7.945, 6.754, 13.058], [1.941, 7.73, 12.225], [4.053, 10.207, 8.548], [3.452, 9.07, 7.545], [10.32, 10.194, 5.912], [0.429, 7.787, 7.196], [9.6, 4.135, 7.41], [4.136, 10.274, 12.092], [5.268, 0.332, 9.435], [0.727, 4.237, 5.455], [7.898, 2.37, 12.287], [5.355, 1.962, 9.503], [0.682, 8.391, 11.449], [1.226, 7.245, 8.544], [0.24, 4.218, 8.529], [0.815, 1.812, 16.914], [5.361, 7.169, 7.027], [0.87, 9.965, 8.367], [9.397, 2.346, 5.422], [8.16, 7.585, 11.662], [0.793, 1.364, 10.142], [4.699, 8.564, 6.64], [7.884, 3.762, 11.389], [9.644, 3.925, 5.823], [10.428, 0.563, 9.042], [2.816, 10.506, 11.198], [9.213, 10.337, 9.799], [4.219, 6.012, 6.96], [7.773, 5.666, 8.055], [6.551, 6.678, 6.035], [1.427, 0.78, 11.5], [4.357, 6.645, 16.466], [10.215, 3.881, 10.027], [0.819, 9.331, 6.867], [7.017, 2.525, 13.615], [2.749, 7.837, 8.382], [1.814, 3.294, 6.302], [7.69, 6.662, 10.444], [0.542, 9.973, 11.962], [11.132, 4.136, 20.069], [9.101, 5.253, 14.994], [3.037, 7.787, 13.415], [6.019, 4.172, 6.69], [0.948, 5.666, 8.64], [7.736, 10.314, 10.449], [6.787, 10.354, 9.111], [9.992, 1.498, 7.789], [9.736, 7.774, 11.685], [1.41, 1.772, 5.891], [4.958, 3.51, 9.865], [2.364, 9.515, 6.416], [7.235, 5.285, 6.545], [5.211, 10.176, 10.928], [1.943, 2.08, 12.37], [0.828, 7.969, 9.916], [9.525, 3.873, 11.491], [9.357, 6.083, 13.594], [4.112, 3.984, 8.607], [5.928, 7.349, 8.555], [10.37, 1.303, 6.208], [5.99, 4.792, 9.892], [9.576, 2.444, 12.356], [1.483, 3.366, 7.9], [7.491, 1.096, 11.402], [4.359, 1.187, 12.925], [9.974, 5.096, 12.445], [4.074, 3.348, 11.226], [8.346, 4.826, 5.429], [11.146, 1.258, 20.376], [4.175, 5.049, 24.274], [11.174, -0.202, 24.271], [9.433, 1.154, 22.397], [7.674, 7.576, 24.084], [6.131, 3.676, 22.141], [9.56, 2.426, 18.719], [4.16, 8.001, 22.03], [5.902, 6.461, 22.317], [4.072, 1.535, 20.428], [0.726, 6.671, 20.386], [11.175, 3.575, 25.66], [2.406, 1.208, 22.394], [9.423, 2.281, 26.031], [9.527, 3.76, 22.095], [2.424, 0.912, 24.554], [10.818, 4.468, 17.27], [5.924, 7.534, 26.039], [4.175, 3.574, 25.657], [2.789, 4.552, 15.848], [5.926, 0.911, 24.554], [9.382, 8.983, 21.957], [2.377, 6.479, 22.423], [4.212, 4.419, 20.884], [4.173, 2.322, 24.07], [9.422, -0.196, 20.449], [5.94, 1.223, 22.363], [2.428, 4.721, 26.091], [4.174, -0.204, 24.268], [9.424, 6.167, 24.571], [2.424, 2.281, 26.024], [5.709, 3.352, 19.153], [2.462, 5.301, 20.696], [9.425, 9.978, 26.088], [11.175, 5.051, 24.278], [7.526, 7.895, 22.034], [11.174, 8.831, 25.666], [2.433, 0.046, 20.65], [3.9, 6.908, 20.379], [5.924, 2.28, 26.026], [11.167, 2.326, 24.073], [9.429, 5.344, 20.687], [5.925, 4.72, 26.089], [11.215, 7.93, 22.009], [11.166, 7.578, 24.085], [9.422, 7.535, 26.046], [9.447, 6.129, 18.688], [7.673, 2.324, 24.071], [7.695, 6.598, 20.463], [9.424, 0.914, 24.556], [7.814, 2.582, 21.952], [5.927, 6.163, 24.567], [7.676, 3.573, 25.659], [5.907, 9.044, 22.345], [4.162, 9.506, 20.608], [10.385, 7.22, 14.015], [5.85, 0.06, 20.693], [4.175, 8.829, 25.663], [7.676, 5.049, 24.276], [2.426, 9.976, 26.085], [11.155, 2.509, 21.973], [5.923, 9.976, 26.086], [2.422, 7.535, 26.038], [9.426, 4.722, 26.092], [6.081, 5.033, 20.501], [4.207, 2.758, 22.021], [7.675, 8.829, 25.665], [2.263, 3.727, 22.063], [2.425, 6.164, 24.568], [7.675, -0.204, 24.271], [4.172, 7.574, 24.082], [9.463, 6.458, 22.398], [7.147, 9.154, 17.033], [7.383, 2.454, 18.453], [2.53, 7.96, 18.291], [5.237, 8.405, 18.534], [5.85, 6.077, 18.756], [5.861, 2.399, 16.816], [0.881, 9.493, 17.188], [3.894, 3.41, 13.842], [2.36, 9.063, 22.228], [8.123, 4.14, 17.317], [7.747, -0.16, 15.903], [9.164, 9.689, 15.005], [7.152, 7.778, 18.635], [2.376, 7.989, 14.855], [9.027, 5.583, 16.834], [7.893, 3.996, 20.228], [2.781, 0.313, 18.439], [5.456, 2.302, 14.878], [0.81, 9.252, 20.256], [4.102, 5.372, 15.145], [4.362, 1.942, 18.264], [10.447, 7.122, 16.658], [1.59, -0.026, 14.999], [3.064, 5.436, 18.665], [4.088, 8.987, 13.044], [3.855, 6.362, 13.55], [7.529, 9.042, 11.438], [5.935, 0.749, 18.75], [5.607, 4.445, 15.261], [1.988, 0.496, 16.674], [10.876, 7.857, 18.549], [9.228, 8.948, 18.842], [0.506, 8.58, 15.276], [2.459, 2.913, 18.608], [3.595, 1.358, 16.248], [4.018, 6.974, 18.339], [8.267, 1.212, 16.879], [6.353, 0.329, 14.9], [7.347, 9.189, 20.328], [7.824, 1.281, 20.347], [7.697, 6.746, 16.844], [11.163, 3.156, 18.385]]}, "run_times": ["melt and quench of 2 cells with the learned potential PET-MAD, 64 runs (186 atoms): 4,592 to 6,851 s each on 4 vCPUs (AMD EPYC).", "r²SCAN relaxation, 128 runs (186 atoms): 148 to 1,033 s each on 16 vCPUs (AMD EPYC, Intel Xeon).", "HSE06 single point, 4 runs (186 atoms): 611 to 1,264 s each on 16 vCPUs (AMD EPYC, Intel Xeon)."]}